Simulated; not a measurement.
{"formula": "BaMg2Sb2", "space_group": "I4/mmm", "property": "band gap", "method": {"name": "HSE06, without phonons or spin–orbit coupling, but for the values that name the coupling", "program": "dft", "known_error": "In our tests on 27 semiconductors to which it gave under 1 eV, HSE06 missed the measured gap by 0.2 eV on average."}, "notes": ["HSE06's band edges were sought on its k-mesh, at points where the ground state's bands lie at or near their edges, and where its own levels pointed to a narrower gap. So a place that symmetry doesn't fix is usually taken from those bands, and is only rough.", "The change that spin–orbit coupling makes to the gap is from HSE06 made self-consistent with it.", "In our tests on 16 gaps under 4 eV, HSE06 with the coupling was 0.2 eV narrower than measured on average, and it can be 1 eV narrower in an ionic crystal.", "Coordinates of k are in the reciprocal axes of the conventional cell."], "structure": {"cell": {"a": 4.55, "c": 14.722}, "sites": [["Ba", "2a", 0, 0, 0], ["Mg", "4d", 0, 0.5, 0.25], ["Sb", "4e", 0, 0, 0.3685]], "relaxed_in": "r²SCAN+rVV10", "starting_structure": "a calculated one from the Open Quantum Materials Database"}, "values": {"band_gap_eV": 0.87, "gap_type": "indirect", "valence_top_at": "near k = (0.17, 0.17, 0)", "conduction_bottom_at": "zone-boundary point k = (0, 0, 1)", "least_direct_gap_eV": 1.2, "least_direct_gap_at": "Γ", "band_gap_with_spin_orbit_eV": 0.81, "least_direct_gap_with_spin_orbit_eV": 1.08}, "ground_state": {"method": "r²SCAN+rVV10", "program": "dft", "energy_above_hull_meV_per_atom": 37, "band_gap_eV": 0.68, "band_gap_with_spin_orbit_eV": 0.61, "magnetic_order": "none"}, "notes_on_the_results": {"notes": ["The remaining notes are on the crystal's structure and ground state.", "The crystal lies 37 meV per atom above another structure of this formula, a measured one (COD 7221202) in space group P-3m1."]}, "run_times": {"this_property": ["HSE06 single point with band energies, 2 runs (5 atoms): 7 s (32 k-points, bands at 1 k-point) and 14 s (147 k-points, bands at 5 k-points) on 16 vCPUs (AMD EPYC).", "HSE06+SOC single point with band energies (5 atoms, 32 k-points, bands at 1 k-point): 26 s on 16 vCPUs (AMD EPYC).", "Together these used 13 vCPU-minutes."]}}